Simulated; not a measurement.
{"formula": "SrCaTeSe", "space_group": "R3m", "property": "point defect", "of": {"defect": "Dy on Ca's site"}, "method": {"name": "r²SCAN+rVV10 supercell at one k-point, searched from several starting structures in PBEsol, corrected for its size, and set against HSE06's band edges, with the 4f electrons of Dy held in the core, as many as Dy³⁺ has", "program": "VASP 6.6.1, with our DFT code for the band edges and the permittivity, and pydefect 0.10.1 for the correction", "known_error": "This sort of defect wasn't checked systematically, but donors' levels deeper than 0.1 eV were 0.4 eV from measured ones on average, and anion vacancies' 0.6 eV; any level at which the 4f shell of Dy gains or loses an electron is missing, and so is any charge that needs one; formation energies were 0.5 eV off for Schottky and Frenkel pairs, nearly all in halides, and a like calculation of neutral oxygen vacancies was 0.8 eV off."}, "notes": ["Charges from +1 to −3 were calculated, in a supercell of 48 atoms whose images lie 11.8 Å apart. There, at one mean-value k-point, away from Γ, VASP relaxed 20 defect structures with PBEsol, and then, with r²SCAN+rVV10, the best at each charge that the defect held. A relaxation stops, often at its first step in the second functional, once it is predicted to gain under 4 meV more in the first or 8 meV in the second, and that gain is counted. One that runs out of steps may have up to 50 meV left. The size correction (after Kumagai and Oba) uses a static permittivity of 10.8 to 10.9 by axis.", "The remaining notes are on the crystal's structure and ground state.", "The gap in r²SCAN+rVV10 is typically 20 to 30% too narrow, by our tests.", "With spin–orbit coupling a gap in r²SCAN+rVV10 is usually too narrow, so it needn't be nearer the real one than the gap without."], "caution": "Some of these results are doubtful; see the notes after them.", "values": {"host_band_gap_eV": 2.41, "stable_charges": [1, 0], "transition_levels": [{"charges": "+1/0", "above_valence_band_eV": 2.37, "below_conduction_band_eV": 0.04, "kind": "shallow donor"}], "formation_energy_with_fermi_level_at_valence_band_top_eV": {"+1": -1.85, "0": 0.52}, "formation_energy_with_fermi_level_in_mid_gap_eV": -0.65, "growth_for_these_energies": {"favours_the_defect": "most", "chemical_potentials_from_elements_at_0_K_eV": {"Dy": 0.0, "Ca": -0.56}, "in_equilibrium_with": ["the phases into which the crystal would decompose, in its place", "solid CaSe from the Materials Project", "solid DySe from the Materials Project"]}}, "structure": {"cell": {"a": 4.442, "c": 21.86}, "sites": [["Sr", "3a", 0, 0, 0], ["Ca", "3a", 0, 0, 0.4895], ["Te", "3a", 0, 0, 0.2401], ["Se", "3a", 0, 0, 0.7486]], "relaxed_in": "r²SCAN+rVV10", "starting_structure": "a calculated one from the Alexandria database"}, "ground_state": {"method": "r²SCAN+rVV10", "program": "our DFT code", "energy_above_hull_meV_per_atom": 42, "magnetic_order": "none"}, "notes_on_the_results": {"notes": ["Aligned by the mean electrostatic potential, HSE06's valence-band top lies 0.25 eV below r²SCAN+rVV10's, and its conduction-band bottom 0.17 eV above r²SCAN+rVV10's, whose gap is 1.98 eV with the supercell's settings. These values leave out spin–orbit coupling, which narrows the ground state's gap by 0.24 eV. Unless it is said below, a deep level stays put while those edges move, so its depth changes by that edge's shift.", "The level (+1/0) is shallow: no deeper state of its electron was found by a search that began in PBEsol, and a hydrogen-like model with a calculated band mass of 0.38 free-electron masses binds it by roughly 0.043 eV.", "At a charge of +1, it has 3 Se at 2.92 Å and 3 Te at 3.09 Å, where Ca had 3 Se at 3.04 Å and 3 Te at 3.15 Å.", "These energies put the crystal 42 meV per atom above its competing phases of other formulas, so it is taken as level with them, which narrows the chemical potentials' range or fixes them.", "The 4f electrons of Dy are held in the core, so any band edge, level or trapping that they would bring is left out. At a charge of −1 the extra electrons spread widely from each of the search's usual starting structures that settled in PBEsol, whose conduction band lies too low. So four distorted starting structures were relaxed again at a k-point where that band lies 0.27 eV higher. None gave a settled structure with those electrons localised in the gap. A DX centre isn't ruled out.", "With the Fermi level at the valence-band top, the formation energy is 3.53 eV at a charge of −1, 6.61 eV at −2 and 9.93 eV at −3. By these runs those charges are never stable, and in a larger cell the defect may not keep them.", "With the Fermi level less than 1.85 eV above the valence-band top its energy is below zero, so it would form until it had pushed the Fermi level back.", "Only the nearest neighbours are listed, so longer bonds may be left out. HSE06 often makes so wide a gap too narrow, by a few tenths of an eV or, in the widest, by over 2 eV, so levels may lie further from one edge or both than is given, and one just inside the true gap may be missed. The edges' error also passes into the formation energies of charged states, and of those with a shallow or localised carrier."]}, "run_times": {"this_property": ["Our DFT code, r²SCAN single point, 2 runs (4 atoms): 6 s (108 k-points) and 10 s (338 k-points) on 4 vCPUs (AMD EPYC).", "Our DFT code, r²SCAN single point with band energies, 2 runs (4 atoms, 108 k-points): 8 s (bands at 8 k-points) and 13 s (bands at 69 k-points) on 4 vCPUs (AMD EPYC).", "Our DFT code, HSE06 single point (4 atoms, 108 k-points): 14 s on 16 vCPUs (AMD EPYC).", "Our DFT code, r²SCAN single point with band energies (4 atoms, 196 k-points, bands at 4 k-points): 7 s on 4 vCPUs (AMD EPYC).", "Our DFT code, r²SCAN DFPT Γ-point phonons, permittivity and Born charges with their ground state (4 atoms, 108 k-points, further k-points of its own for the field's response): 47 s on 4 vCPUs (AMD EPYC).", "pydefect, finite-size charge corrections, 24 runs: 1 to 3 s each on 4 vCPUs (AMD EPYC), summing to 46 s.", "Its runs, timed or not, include those on the perfect crystal, and any on an element, but not those behind its hull of competing phases."]}}